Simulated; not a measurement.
{"formula": "LiCoO2", "space_group": "R-3m", "property": "Bader charges", "method": {"name": "r²SCAN+U (U = 2.3 eV on Co), with Bader's analysis of the density", "program": "our DFT code", "known_error": "In our tests on over 100 crystals, our DFT code's and VASP's mean charges of an element differed by 0.01 e in the median, and by about 0.3 e at most, in perchlorates, where our DFT code's match a calculation with all the electrons."}, "notes": ["A Bader charge is not an oxidation state: in a salt it's usually smaller, and in an alloy it also counts how the atoms share the space.", "Our own script averages the atoms' charges, and gives any maximum of the density on a bond between two like atoms of a non-metal or metalloid to those atoms.", "The remaining notes are on the crystal's structure and ground state.", "In a compound of low-spin Fe, Co or Ni without moments, the gap in r²SCAN+U can be too wide as well as too narrow."], "values": {"mean_charges_e": {"Li": 0.9, "Co": 1.48, "O": -1.19}, "mean_basin_volumes_Å3": {"Li": 2.8, "Co": 7.0, "O": 11.0}}, "structure": {"cell": {"a": 2.807, "c": 14.002}, "sites": [["Li", "3a", 0, 0, 0], ["Co", "3b", 0, 0, 0.5], ["O", "6c", 0, 0, 0.2398]], "relaxed_in": "r²SCAN+U (U = 2.3 eV on Co)", "starting_structure": "a measured one from the Crystallography Open Database"}, "ground_state": {"method": "r²SCAN+U", "program": "our DFT code", "energy_above_hull_meV_per_atom": 0, "magnetic_order": "none"}, "run_times": {"this_property": ["Our DFT code, r²SCAN+U single point with Bader charges (4 atoms, 1,323 k-points): 6 s on 4 vCPUs (AMD EPYC)."]}}